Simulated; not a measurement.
{"formula": "SrAgSn3", "space_group": "I4mm", "property": "electric field gradients and quadrupole couplings", "method": {"name": "r²SCAN", "program": "dft", "known_error": "In our tests on 74 crystals, 83 quadrupole couplings of various elements lay typically 10% from the measured ones, and within 25% four times in five, though small ones can be far off."}, "notes": ["The gradients are for atoms at rest. Vzz is the tensor's principal value of largest size. A coupling is the size of eQVzz/h, for the isotope's tabulated quadrupole moment Q (Stone, IAEA, INDC(NDS)-0833, 2021). A site's number counts its element's sites in the structure's order.", "Spin–orbit coupling is left out, which can move the gradients at and beside Sn. In our tests it moved some heavy elements' by next to nothing, and Bi's in Bi₂Se₃ by over half.", "The remaining notes are on the crystal's structure and ground state.", "r²SCAN puts grey tin, the reference for Sn, about 0.1 eV per atom too far below white tin, the metal (against the real difference in Mehl et al., arXiv:2010.07168). So a metal's formation energy can be about 0.1 eV too high for each Sn atom, as our fit to measured intermetallics also finds, with a wide scatter. That changes its energy above the hull only where elemental Sn is a competing phase."], "caution": "Some of these results are doubtful; see the notes after them.", "structure": {"cell": {"a": 4.981, "c": 11.335}, "sites": [["Sr", "2a", 0, 0, 0], ["Ag", "2a", 0, 0, 0.3622], ["Sn", "2a", 0, 0, 0.5996], ["Sn", "4b", 0, 0.5, 0.2488]], "relaxed_in": "r²SCAN", "starting_structure": "a calculated one from the Open Quantum Materials Database"}, "values": {"sites": {"Sr": {"Vzz_1e21_V_per_m2": 0.63, "asymmetry": 0.0, "Vzz_axis": "along c", "isotope": "87Sr", "quadrupole_coupling_size_MHz": 4.66, "highest_NQR_line_MHz": 0.777}, "Ag": {"Vzz_1e21_V_per_m2": -2.25, "asymmetry": 0.0}, "Sn1": {"Vzz_1e21_V_per_m2": -9.14, "asymmetry": 0.0}, "Sn2": {"Vzz_1e21_V_per_m2": -12.0, "asymmetry": 0.94}}}, "ground_state": {"method": "r²SCAN", "program": "dft", "energy_above_hull_meV_per_atom": 42, "magnetic_order": "none"}, "notes_on_the_results": {"notes": ["At Ag, Sn1 and Sn2, a coarser mesh of k-points may change the gradient by up to a quarter, or by 0.04 × 10²¹ V/m² where it is small.", "Where the asymmetry is near 1, Vzz's sign and axis say little."]}, "run_times": {"this_property": ["r²SCAN single point with electric field gradients (5 atoms, 3,200 k-points): 14 s on 16 vCPUs (AMD EPYC).", "r²SCAN single point with electric field gradients (5 atoms, 1,600 k-points): 20 s on 4 vCPUs (AMD EPYC).", "Together these used 5.1 vCPU-minutes."]}}